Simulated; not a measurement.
{"formula": "CsNaHg2Br6", "space_group": "R-3", "property": "orbital make-up of the electronic states", "method": {"name": "r²SCAN+rVV10, with Löwdin's projections of the states", "program": "our DFT code", "known_error": "In our tests on 61 crystals, our DFT code and VASP agreed within 0.05 eV on a centre and 1 point on a share nine times in ten, but another choice of orbitals often changes a share by 10 to 60% of itself, and typically moves a centre by 0.1 eV, or by 0.3 for an early metal's d and 0.7 for a metal's p."}, "notes": ["Our DFT code projects the states on free atoms' orbitals, made orthogonal by Löwdin's method, and our own script averages over energy, so counts and shares are approximate.", "A shell's centre is the mean energy of the middle 80% of its filled states, over all its element's atoms, and its marks are the means around their 10% and 90% points. Its count includes its share of the bonds, so a formally empty shell has one too.", "Energies are from the valence-band top, and states are counted down to −17 eV. A shell may have gaps between its marks, so its centre is a mean and needn't be a level. Weight in a distant band can pull a mark far out, and the centre too.", "The shares of the highest filled and the lowest empty state are means over any states that are degenerate with them. Those within 0.3 eV can differ, since a flatter band nearby can outweigh that state.", "The empty d shell of Cs isn't projected on, so the other atoms' shares take in part of that weight.", "These states are calculated without spin–orbit coupling, which would split Br 4p, Cs 5p and Hg 5d.", "The remaining notes are on the crystal's structure and ground state.", "The gap of a halide in r²SCAN+rVV10 is typically 25 to 35% too narrow, by our tests.", "With spin–orbit coupling a gap in r²SCAN+rVV10 is usually too narrow, so it needn't be nearer the real one than the gap without."], "caution": "Some of these results are doubtful; see the notes after them.", "values": {"filled_shells": {"Cs 5p": {"electrons_per_atom": 6.0, "centre_eV": -6.91, "lower_mark_eV": -7.0, "upper_mark_eV": -6.8}, "Hg 5d": {"electrons_per_atom": 10.0, "centre_eV": -5.36, "lower_mark_eV": -5.6, "upper_mark_eV": -4.2}, "Br 4p": {"electrons_per_atom": 5.6, "centre_eV": -1.29, "lower_mark_eV": -3.4, "upper_mark_eV": -0.2}}, "shares_within_0.3_eV_of_the_valence_band_top_percent": {"Br 4p": 90, "Hg 5d": 9, "the rest": 1}, "shares_within_0.3_eV_of_the_conduction_band_bottom_percent": {"Br 4p": 33, "the rest": 67}, "shares_of_the_highest_filled_state_percent": {"Br 4p": 90, "Hg 5d": 9}, "shares_of_the_lowest_empty_state_percent": {"Br 4p": 27, "the rest": 73}}, "structure": {"cell": {"a": 7.084, "c": 26.077}, "sites": [["Cs", "3a", 0, 0, 0], ["Na", "3b", 0, 0, 0.5], ["Hg", "6c", 0, 0, 0.1668], ["Br", "18f", 0.0015, 0.3442, 0.4384]], "relaxed_in": "r²SCAN+rVV10", "starting_structure": "a calculated one from the Alexandria database"}, "ground_state": {"method": "r²SCAN+rVV10", "program": "our DFT code", "energy_above_hull_meV_per_atom": 49, "magnetic_order": "none"}, "notes_on_the_results": {"notes": ["The highest energy at which Cs 5p holds most of the states is −6.88 eV, and the next band begins 1.20 eV above that.", "The rest of the states lies in shells that aren't named, such as most elements' outer s, or in no orbital, as between the atoms. At the conduction-band bottom it is so large that the named shells are a poor description. Most metals' empty p shells aren't projected on, so their neighbours' counts and shares take in part of that weight.", "The remaining notes are on the crystal's structure and ground state.", "The crystal's relaxation moved far from the starting structure."]}, "run_times": {"this_property": ["Our DFT code, r²SCAN+rVV10 single point with density of states (10 atoms, 5×5×5 k-mesh, 10×10×10 k-mesh for the density of states): 58 s on 16 vCPUs (Intel Xeon)."]}}